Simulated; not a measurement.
{"material": "amorphous Hf₄₆Al₂₅Zr₁₇Si₁₂ oxide", "family": "amorphous high-κ oxides", "design": {"base": "Hf", "second": "Zr", "second_percent": 17, "third": "Si", "third_percent": 12, "fourth": "Al", "fourth_percent": 25, "nitrogen": 0}, "nominal_atomic_percent": {"Al": 8.7, "Hf": 16.0, "O": 65.22, "Si": 4.17, "Zr": 5.91}, "method": "One cell of this glass, which learned potentials quenched from the melt and DFT then relaxed. One cell's values scatter about the glass's. Springs kept the hot anions from pairing. So fast a quench leaves more disorder than a real glass has, and the composition may really crystallise or unmix. VASP then calculated the cells in r²SCAN+rVV10 at one k-point, without spin. A cell counts as relaxed if no force is over 0.15 eV/Å. A learned potential proposes how the ions follow a strain or a field, and directions in which it slides are pinned. That can leave one cell's modulus a fifth too high. The moduli are Voigt's averages, an upper bound. Neighbours are counted within 1.32 times the cation's usual distance to its three nearest anions, and their means are over the cations. The mean bond length averages each kind of bond's median. The formation energy is from the elements' crystals and molecules, whose runs had their own cutoff and k-meshes, with no correction. The electrons' responses are plain r²SCAN's. The spectrum is of independent electrons on a finer mesh, with the empty bands raised by HSE06's shift. Tauc's line is fitted where α is 30,000 to 200,000 per cm, and no gap is given where it ends well below the cells' lowest transitions. The index is at 633 nm, from ε∞ in a finite field, with that spectrum's dispersion.", "check_against_measurements": {"summary": "Against measurements on dense films and bulk glasses of oxides and oxynitrides, this method's mean error, and its root-mean-square error in a change, were: density 1% low and 5% (45 cases); Young's modulus 18% low and 21% (29 cases); index 1% high and 3% (34 cases); dielectric constant κ 3% low and 37% (76 cases); Tauc gap 13% low and 23% (31 cases, and 1 with no value). Over amorphous materials of all sorts, they were 1% high and 2% for 50 bond lengths, and 1% high and 13% for 53 coordination numbers. No formation energy or thermal conductivity was compared.", "properties": {"density": {"bar": "met", "least_change_taken_as_resolved": "12%"}, "Young's modulus": {"bar": "missed, with an error in a change of 21% (23% among films), against a bar of 11% and 64% for predicting no change", "least_change_taken_as_resolved": "26%"}, "refractive index": {"bar": "missed, with an error in a change of 4.1% among films, against a bar of 3.5% and 19% for predicting no change", "least_change_taken_as_resolved": "7%"}, "dielectric constant κ": {"bar": "missed, with an error in a change of 37% (45% among films), against a bar of 15% and 90% for predicting no change", "least_change_taken_as_resolved": "57%"}, "Tauc gap": {"bar": "missed, with an error in a change of 23%, against a bar of 9% and 39% for predicting no change", "least_change_taken_as_resolved": "26%"}, "mean bond length": {"bar": "missed, with an error in a change of 2.7% among films, against a bar of 2% and 22% for predicting no change", "least_change_taken_as_resolved": "4%"}, "mean coordination number": {"bar": "missed, with an error in a change of 13% (15% among films), against a bar of 10% and 69% for predicting no change", "least_change_taken_as_resolved": "17%"}}}, "atoms_in_the_cell": {"Al": 8, "Hf": 16, "O": 64, "Si": 4, "Zr": 6}, "density_g_per_cm3": 6.724, "youngs_modulus_gpa": 139.216, "mean_coordination": 5.706, "mean_bond_length_angstrom": 2.013, "formation_energy_ev_per_atom": -3.51, "bulk_modulus_gpa": 125.238, "shear_modulus_gpa": 52.945, "failures": [], "structure_from_the_learned_potential": {"cubic_cell_side_angstrom": 10.597, "positions_angstrom": {"Al": [[7.199, 3.42, 1.667], [1.38, 5.756, 6.214], [8.883, 5.4, 6.679], [5.712, 0.559, 5.681], [6.371, 0.588, 2.736], [6.478, 3.874, 5.156], [9.531, 8.445, 10.518], [7.494, 5.749, 3.402]], "Hf": [[1.79, 9.536, 0.221], [3.57, 2.689, 5.867], [0.233, 9.993, 2.994], [2.933, 7.36, 2.619], [0.202, 6.245, 8.859], [10.448, 9.179, 7.571], [7.146, 8.102, 7.594], [2.374, 0.869, 8.365], [8.001, 9.075, 4.659], [6.0, 4.586, 8.024], [10.25, 5.201, 1.319], [5.14, 2.119, 9.696], [2.743, 4.498, 10.253], [3.153, 1.671, 2.061], [4.772, 6.753, 5.333], [2.016, 4.42, 3.513]], "O": [[2.159, 4.234, 5.58], [8.447, 6.575, 7.937], [0.56, 7.321, 7.06], [1.674, 1.868, 6.692], [6.327, 0.387, 9.83], [4.863, 1.331, 2.674], [0.171, 8.921, 1.22], [1.99, 2.606, 9.509], [3.163, 9.39, 9.194], [6.755, 10.528, 6.986], [0.774, 6.071, 4.528], [4.091, 1.644, 7.782], [2.246, 6.19, 9.097], [2.867, 2.584, 3.885], [8.784, 6.179, 5.095], [1.745, 8.62, 3.619], [4.301, 3.966, 9.083], [6.527, 10.415, 4.303], [7.215, 7.695, 3.195], [0.889, 0.398, 9.773], [10.461, 1.322, 1.782], [3.926, 0.525, 5.377], [3.4, 8.473, 0.982], [9.209, 6.154, 2.754], [9.633, 6.621, 10.529], [0.179, 3.865, 2.874], [6.561, 7.973, 5.697], [5.592, 8.448, 8.977], [9.853, 8.313, 3.96], [9.229, 1.917, 9.375], [0.434, 8.354, 9.401], [8.823, 8.804, 6.433], [3.548, 5.778, 3.71], [8.952, 3.604, 1.138], [6.125, 5.516, 4.487], [5.93, 7.472, 0.852], [3.781, 0.773, 0.041], [5.749, 2.267, 5.274], [5.814, 3.046, 0.65], [7.707, 3.84, 3.638], [6.04, 9.723, 1.769], [6.659, 2.595, 8.448], [0.522, 4.491, 10.181], [7.517, 4.308, 6.582], [1.498, 6.0, 1.907], [6.732, 5.242, 1.779], [2.017, 0.035, 1.963], [2.556, 3.503, 1.455], [9.083, 0.106, 3.749], [6.44, 5.481, 9.765], [1.739, 9.834, 7.098], [7.556, 1.734, 2.244], [1.025, 0.228, 4.78], [4.156, 8.233, 4.071], [4.166, 5.652, 0.669], [8.244, 8.798, 0.995], [4.168, 8.732, 6.589], [5.473, 6.536, 7.434], [10.541, 4.973, 7.209], [2.976, 6.571, 6.439], [10.08, 2.367, 5.078], [9.977, 0.554, 7.009], [4.838, 4.255, 6.308], [8.699, 9.371, 8.957]], "Si": [[0.337, 1.281, 5.889], [5.769, 5.835, 0.572], [6.951, 8.361, 1.745], [9.959, 6.711, 4.11]], "Zr": [[7.825, 0.794, 8.5], [4.957, 9.533, 10.497], [0.092, 2.276, 10.513], [9.334, 2.325, 3.19], [3.723, 7.613, 8.108], [2.811, 9.501, 5.263]]}}, "structure_relaxed_by_dft": {"cubic_cell_side_angstrom": 10.55, "positions_angstrom": {"Al": [[7.171, 3.405, 1.651], [1.37, 5.735, 6.191], [8.856, 5.337, 6.64], [5.656, 0.538, 5.677], [6.326, 0.603, 2.73], [6.439, 3.845, 5.121], [9.47, 8.41, 10.484], [7.479, 5.729, 3.392]], "Hf": [[1.769, 9.475, 0.223], [3.54, 2.671, 5.839], [0.226, 9.946, 2.987], [2.948, 7.312, 2.594], [0.154, 6.205, 8.817], [10.405, 9.131, 7.554], [7.122, 8.04, 7.585], [2.38, 0.851, 8.341], [7.95, 9.053, 4.672], [5.973, 4.567, 7.975], [10.2, 5.181, 1.309], [5.125, 2.108, 9.646], [2.732, 4.5, 10.192], [3.12, 1.668, 2.047], [4.758, 6.704, 5.309], [2.004, 4.398, 3.498]], "O": [[2.15, 4.216, 5.566], [8.446, 6.502, 7.918], [0.54, 7.279, 7.017], [1.666, 1.855, 6.681], [6.308, 0.384, 9.79], [4.854, 1.403, 2.636], [0.156, 8.865, 1.227], [2.001, 2.599, 9.471], [3.152, 9.37, 9.146], [6.733, 10.451, 6.947], [0.779, 6.044, 4.497], [4.096, 1.627, 7.743], [2.233, 6.17, 9.033], [2.822, 2.554, 3.873], [8.741, 6.136, 5.069], [1.732, 8.554, 3.593], [4.287, 3.955, 9.023], [6.473, 10.374, 4.288], [7.177, 7.666, 3.202], [0.876, 0.388, 9.724], [10.439, 1.307, 1.785], [3.881, 0.519, 5.345], [3.386, 8.424, 0.958], [9.174, 6.152, 2.733], [9.555, 6.594, 10.491], [0.164, 3.854, 2.863], [6.534, 7.924, 5.689], [5.562, 8.404, 8.937], [9.8, 8.296, 3.972], [9.203, 1.932, 9.31], [0.438, 8.298, 9.372], [8.785, 8.744, 6.431], [3.552, 5.729, 3.688], [8.925, 3.578, 1.107], [6.109, 5.486, 4.459], [5.914, 7.45, 0.843], [3.758, 0.781, 0.039], [5.707, 2.246, 5.264], [5.787, 3.075, 0.63], [7.677, 3.81, 3.612], [5.978, 9.691, 1.782], [6.646, 2.574, 8.394], [0.52, 4.481, 10.12], [7.486, 4.265, 6.539], [1.496, 5.973, 1.884], [6.729, 5.228, 1.769], [2.017, 0.005, 1.964], [2.522, 3.494, 1.442], [9.037, 0.133, 3.755], [6.436, 5.469, 9.705], [1.734, 9.774, 7.068], [7.529, 1.713, 2.204], [1.014, 0.221, 4.768], [4.154, 8.19, 4.036], [4.154, 5.635, 0.669], [8.203, 8.809, 1.019], [4.178, 8.707, 6.551], [5.445, 6.502, 7.402], [10.51, 4.923, 7.168], [2.946, 6.588, 6.373], [10.036, 2.384, 5.075], [9.916, 0.547, 6.99], [4.809, 4.264, 6.25], [8.655, 9.302, 8.94]], "Si": [[0.328, 1.282, 5.875], [5.762, 5.809, 0.563], [6.912, 8.343, 1.759], [9.918, 6.694, 4.096]], "Zr": [[7.806, 0.8, 8.448], [4.941, 9.495, 10.454], [0.1, 2.272, 10.47], [9.289, 2.308, 3.187], [3.693, 7.596, 8.067], [2.788, 9.427, 5.23]]}}, "run_times": ["melt and quench on the learned potential PET-MAD-S 1.6 (with VASP's single points, to correct its pressure), 6 runs (98 to 103 atoms): 3,872 to 7,286 s each on 4 vCPUs (AMD EPYC, Intel Xeon).", "r²SCAN+rVV10 relaxation in VASP, 6 runs (98 to 103 atoms): 257 to 1,205 s each on 16 vCPUs (AMD EPYC, Intel Xeon).", "r²SCAN response to a field in VASP, 4 runs (98 to 103 atoms): 823 to 3,344 s each on 16 vCPUs (AMD EPYC, Intel Xeon).", "r²SCAN+rVV10 force constants in VASP, 4 runs (98 to 103 atoms): 461 to 720 s each on 16 vCPUs (AMD EPYC).", "r²SCAN+rVV10 elastic constants in VASP, 6 runs (98 to 103 atoms): 786 to 987 s each on 16 vCPUs (AMD EPYC, Intel Xeon).", "HSE06 levels in VASP, 4 runs (98 to 103 atoms): 192 to 274 s each on 16 vCPUs (AMD EPYC, Intel Xeon).", "r²SCAN optical spectrum in VASP, 4 runs (98 to 103 atoms): 410 to 1,017 s each on 16 vCPUs (AMD EPYC, Intel Xeon)."]}